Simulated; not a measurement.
{"formula": "Bi2Ga2Al2O9", "space_group": "Pbam", "property": "infrared spectrum", "method": {"name": "r²SCAN, from the harmonic vibrations at Γ and the Born charges", "program": "dft", "known_error": "In our tests of r²SCAN on 200 measured infrared and Raman lines of 41 crystals, half of the frequencies were within 1.6% and nine in ten within 7%, soft ones worst, but no intensity was compared with a measurement."}, "notes": ["By symmetry, the optical modes are 12Ag + 12B1g + 9B2g + 9B3g, seen in Raman spectra alone; 8B1u + 14B2u + 14B3u, seen in infrared spectra alone; and 9Au, seen in neither.", "Only a few kinds of bond are examined in naming a mode's motion, so it may also stretch others.", "The lines are at their harmonic, transverse frequencies, and a negative one is imaginary. Stability away from Γ wasn't calculated. Intensities are areas, averaged over directions and for a mole of the formula as it's written. A relative one has the largest as 100, and is null where symmetry forbids the line. Brackets give the direction of the field that is absorbed. Only the main shares of the kinetic energy are given.", "The values leave out spin–orbit coupling.", "The remaining notes are on the crystal's structure and ground state.", "With spin–orbit coupling a gap in r²SCAN is usually too narrow, so it needn't be nearer the real one than the gap without."], "caution": "Some of these results are doubtful; see the notes after them.", "values": {"infrared_active_lines": 36, "strongest_line_cm-1": null, "as_calculated_for_the_unstable_structure": {"strongest_line_cm-1": 490, "its_intensity_km_per_mol": 1712, "total_intensity_km_per_mol": 12087, "highest_polar_longitudinal_frequency_cm-1": 881, "lines": [{"frequency_cm-1": -38, "symmetry": "Au", "relative_intensity": null, "raman_active": false, "kinetic_energy": "O 59%, Bi 32%"}, {"frequency_cm-1": 41, "symmetry": "B1u (∥ c)", "relative_intensity": 16, "raman_active": false, "kinetic_energy": "O 94%"}, {"frequency_cm-1": 71, "symmetry": "B3g", "relative_intensity": null, "raman_active": true, "kinetic_energy": "Bi 92%"}, {"frequency_cm-1": 72, "symmetry": "B2g", "relative_intensity": null, "raman_active": true, "kinetic_energy": "Bi 90%"}, {"frequency_cm-1": 82, "symmetry": "B2u (∥ b)", "relative_intensity": 5, "raman_active": false, "kinetic_energy": "Bi 65%, O 25%"}, {"frequency_cm-1": 93, "symmetry": "Ag", "relative_intensity": null, "raman_active": true, "kinetic_energy": "Bi 99%"}, {"frequency_cm-1": 102, "symmetry": "Ag", "relative_intensity": null, "raman_active": true, "kinetic_energy": "Bi 88%"}, {"frequency_cm-1": 104, "symmetry": "B3u (∥ a)", "relative_intensity": 1, "raman_active": false, "kinetic_energy": "O 45%, Bi 39%, Ga 15%"}, {"frequency_cm-1": 110, "symmetry": "Au", "relative_intensity": null, "raman_active": false, "kinetic_energy": "Bi 56%, O 43%"}, {"frequency_cm-1": 110, "symmetry": "B1g", "relative_intensity": null, "raman_active": true, "kinetic_energy": "Bi 83%"}, {"frequency_cm-1": 118, "symmetry": "B2u (∥ b)", "relative_intensity": 1, "raman_active": false, "kinetic_energy": "O 47%, Ga 26%, Bi 25%"}, {"frequency_cm-1": 125, "symmetry": "B3u (∥ a)", "relative_intensity": 9, "raman_active": false, "kinetic_energy": "Bi 61%, O 30%"}, {"frequency_cm-1": 131, "symmetry": "B1g", "relative_intensity": null, "raman_active": true, "kinetic_energy": "Bi 93%"}, {"frequency_cm-1": 142, "symmetry": "B2u (∥ b)", "relative_intensity": 7, "raman_active": false, "kinetic_energy": "Ga 38%, Bi 38%, O 18%"}, {"frequency_cm-1": 144, "symmetry": "B1u (∥ c)", "relative_intensity": 7, "raman_active": false, "kinetic_energy": "O 43%, Bi 32%, Al 21%"}, {"frequency_cm-1": 152, "symmetry": "B3u (∥ a)", "relative_intensity": 2, "raman_active": false, "kinetic_energy": "Ga 59%, Bi 25%"}, {"frequency_cm-1": 162, "symmetry": "B3g", "relative_intensity": null, "raman_active": true, "kinetic_energy": "O 53%, Ga 42%"}, {"frequency_cm-1": 176, "symmetry": "B3u (∥ a)", "relative_intensity": 0, "raman_active": false, "kinetic_energy": "Ga 51%, O 41%"}, {"frequency_cm-1": 178, "symmetry": "Au", "relative_intensity": null, "raman_active": false, "kinetic_energy": "O 49%, Al 23%, Ga 20%"}, {"frequency_cm-1": 188, "symmetry": "B2u (∥ b)", "relative_intensity": 3, "raman_active": false, "kinetic_energy": "Ga 47%, O 46%"}, {"frequency_cm-1": 197, "symmetry": "B2g", "relative_intensity": null, "raman_active": true, "kinetic_energy": "Ga 66%, O 24%"}, {"frequency_cm-1": 214, "symmetry": "Ag", "relative_intensity": null, "raman_active": true, "kinetic_energy": "Ga 88%"}, {"frequency_cm-1": 216, "symmetry": "Au", "relative_intensity": null, "raman_active": false, "kinetic_energy": "O 36%, Ga 36%, Al 28%"}, {"frequency_cm-1": 225, "symmetry": "B1g", "relative_intensity": null, "raman_active": true, "kinetic_energy": "Ga 81%"}, {"frequency_cm-1": 228, "symmetry": "B3u (∥ a)", "relative_intensity": 5, "raman_active": false, "kinetic_energy": "O 74%, Al 19%"}, {"frequency_cm-1": 238, "symmetry": "B2u (∥ b)", "relative_intensity": 34, "raman_active": false, "kinetic_energy": "O 65%, Ga 28%"}, {"frequency_cm-1": 241, "symmetry": "B2g", "relative_intensity": null, "raman_active": true, "kinetic_energy": "O 78%, Al 16%"}, {"frequency_cm-1": 243, "symmetry": "B3g", "relative_intensity": null, "raman_active": true, "kinetic_energy": "O 43%, Ga 34%, Al 20%"}, {"frequency_cm-1": 244, "symmetry": "B1u (∥ c)", "relative_intensity": 2, "raman_active": false, "kinetic_energy": "Ga 51%, O 26%, Al 19%"}, {"frequency_cm-1": 254, "symmetry": "Ag", "relative_intensity": null, "raman_active": true, "kinetic_energy": "O 84%"}, {"frequency_cm-1": 258, "symmetry": "B1g", "relative_intensity": null, "raman_active": true, "kinetic_energy": "O 88%"}, {"frequency_cm-1": 278, "symmetry": "Au", "relative_intensity": null, "raman_active": false, "kinetic_energy": "O 74%, Ga 24%"}, {"frequency_cm-1": 292, "symmetry": "B2u (∥ b)", "relative_intensity": 5, "raman_active": false, "kinetic_energy": "O 67%, Al 25%"}, {"frequency_cm-1": 306, "symmetry": "B1u (∥ c)", "relative_intensity": 15, "raman_active": false, "kinetic_energy": "O 75%, Ga 18%"}, {"frequency_cm-1": 307, "symmetry": "Ag", "relative_intensity": null, "raman_active": true, "kinetic_energy": "Ga 86%"}, {"frequency_cm-1": 309, "symmetry": "B1g", "relative_intensity": null, "raman_active": true, "kinetic_energy": "Ga 82%, O 17%"}, {"frequency_cm-1": 310, "symmetry": "B3u (∥ a)", "relative_intensity": 54, "raman_active": false, "kinetic_energy": "O 71%"}, {"frequency_cm-1": 329, "symmetry": "B2g", "relative_intensity": null, "raman_active": true, "kinetic_energy": "O 49%, Al 49%", "motion": "stretches Al–O"}, {"frequency_cm-1": 336, "symmetry": "B3g", "relative_intensity": null, "raman_active": true, "kinetic_energy": "O 58%, Al 41%", "motion": "stretches Al–O"}, {"frequency_cm-1": 358, "symmetry": "Ag", "relative_intensity": null, "raman_active": true, "kinetic_energy": "O 95%"}, {"frequency_cm-1": 369, "symmetry": "B3u (∥ a)", "relative_intensity": 0, "raman_active": false, "kinetic_energy": "O 91%"}, {"frequency_cm-1": 374, "symmetry": "B2g", "relative_intensity": null, "raman_active": true, "kinetic_energy": "Al 58%, O 37%"}, {"frequency_cm-1": 376, "symmetry": "B3g", "relative_intensity": null, "raman_active": true, "kinetic_energy": "O 54%, Al 42%"}, {"frequency_cm-1": 381, "symmetry": "B2u (∥ b)", "relative_intensity": 3, "raman_active": false, "kinetic_energy": "O 91%"}, {"frequency_cm-1": 392, "symmetry": "B3g", "relative_intensity": null, "raman_active": true, "kinetic_energy": "Al 68%, O 20%"}, {"frequency_cm-1": 399, "symmetry": "Au", "relative_intensity": null, "raman_active": false, "kinetic_energy": "O 94%", "motion": "stretches Al–O"}, {"frequency_cm-1": 400, "symmetry": "Ag", "relative_intensity": null, "raman_active": true, "kinetic_energy": "O 99%"}, {"frequency_cm-1": 402, "symmetry": "B1g", "relative_intensity": null, "raman_active": true, "kinetic_energy": "O 85%, Ga 15%"}, {"frequency_cm-1": 407, "symmetry": "B2g", "relative_intensity": null, "raman_active": true, "kinetic_energy": "Al 54%, O 35%"}, {"frequency_cm-1": 432, "symmetry": "B3u (∥ a)", "relative_intensity": 6, "raman_active": false, "kinetic_energy": "O 54%, Al 37%"}, {"frequency_cm-1": 433, "symmetry": "B2u (∥ b)", "relative_intensity": 7, "raman_active": false, "kinetic_energy": "O 75%, Al 16%"}, {"frequency_cm-1": 453, "symmetry": "B1u (∥ c)", "relative_intensity": 21, "raman_active": false, "kinetic_energy": "O 82%, Al 18%", "motion": "stretches Al–O"}, {"frequency_cm-1": 471, "symmetry": "B3g", "relative_intensity": null, "raman_active": true, "kinetic_energy": "O 83%, Al 16%", "motion": "stretches Al–O"}, {"frequency_cm-1": 478, "symmetry": "B2u (∥ b)", "relative_intensity": 73, "raman_active": false, "kinetic_energy": "Al 49%, O 47%", "motion": "stretches Al–O"}, {"frequency_cm-1": 482, "symmetry": "B3u (∥ a)", "relative_intensity": 36, "raman_active": false, "kinetic_energy": "Al 70%, O 22%", "motion": "stretches Al–O"}, {"frequency_cm-1": 483, "symmetry": "Ag", "relative_intensity": null, "raman_active": true, "kinetic_energy": "O 90%"}, {"frequency_cm-1": 487, "symmetry": "Au", "relative_intensity": null, "raman_active": false, "kinetic_energy": "O 58%, Al 42%", "motion": "stretches Al–O"}, {"frequency_cm-1": 489, "symmetry": "B2u (∥ b)", "relative_intensity": 81, "raman_active": false, "kinetic_energy": "O 49%, Al 46%"}, {"frequency_cm-1": 490, "symmetry": "B1u (∥ c)", "relative_intensity": 100, "raman_active": false, "kinetic_energy": "O 75%, Al 25%", "motion": "stretches Al–O"}, {"frequency_cm-1": 497, "symmetry": "B1g", "relative_intensity": null, "raman_active": true, "kinetic_energy": "O 93%"}, {"frequency_cm-1": 506, "symmetry": "B2g", "relative_intensity": null, "raman_active": true, "kinetic_energy": "O 92%", "motion": "stretches Al–O"}, {"frequency_cm-1": 528, "symmetry": "Ag", "relative_intensity": null, "raman_active": true, "kinetic_energy": "Al 76%, O 21%"}, {"frequency_cm-1": 534, "symmetry": "B2g", "relative_intensity": null, "raman_active": true, "kinetic_energy": "O 89%", "motion": "stretches Al–O"}, {"frequency_cm-1": 536, "symmetry": "B3u (∥ a)", "relative_intensity": 55, "raman_active": false, "kinetic_energy": "O 86%", "motion": "stretches Al–O"}, {"frequency_cm-1": 540, "symmetry": "B1g", "relative_intensity": null, "raman_active": true, "kinetic_energy": "Al 66%, O 31%"}, {"frequency_cm-1": 566, "symmetry": "B3g", "relative_intensity": null, "raman_active": true, "kinetic_energy": "O 94%", "motion": "stretches Al–O"}, {"frequency_cm-1": 584, "symmetry": "Au", "relative_intensity": null, "raman_active": false, "kinetic_energy": "O 93%"}, {"frequency_cm-1": 594, "symmetry": "B1u (∥ c)", "relative_intensity": 3, "raman_active": false, "kinetic_energy": "O 93%", "motion": "stretches Al–O"}, {"frequency_cm-1": 596, "symmetry": "B1g", "relative_intensity": null, "raman_active": true, "kinetic_energy": "O 84%"}, {"frequency_cm-1": 600, "symmetry": "B1g", "relative_intensity": null, "raman_active": true, "kinetic_energy": "O 85%", "motion": "stretches Al–O"}, {"frequency_cm-1": 601, "symmetry": "B3u (∥ a)", "relative_intensity": 0, "raman_active": false, "kinetic_energy": "O 85%"}, {"frequency_cm-1": 606, "symmetry": "B2u (∥ b)", "relative_intensity": 1, "raman_active": false, "kinetic_energy": "O 83%"}, {"frequency_cm-1": 619, "symmetry": "Ag", "relative_intensity": null, "raman_active": true, "kinetic_energy": "O 88%", "motion": "stretches Al–O"}, {"frequency_cm-1": 634, "symmetry": "B3g", "relative_intensity": null, "raman_active": true, "kinetic_energy": "O 91%", "motion": "stretches Ga–O"}, {"frequency_cm-1": 642, "symmetry": "B1u (∥ c)", "relative_intensity": 55, "raman_active": false, "kinetic_energy": "O 92%", "motion": "stretches Ga–O"}, {"frequency_cm-1": 648, "symmetry": "B2g", "relative_intensity": null, "raman_active": true, "kinetic_energy": "O 93%", "motion": "stretches Ga–O"}, {"frequency_cm-1": 658, "symmetry": "Au", "relative_intensity": null, "raman_active": false, "kinetic_energy": "O 95%", "motion": "stretches Ga–O and Al–O"}, {"frequency_cm-1": 691, "symmetry": "B2u (∥ b)", "relative_intensity": 22, "raman_active": false, "kinetic_energy": "O 84%", "motion": "stretches Ga–O"}, {"frequency_cm-1": 702, "symmetry": "B3u (∥ a)", "relative_intensity": 27, "raman_active": false, "kinetic_energy": "O 85%", "motion": "stretches Ga–O and Al–O"}, {"frequency_cm-1": 718, "symmetry": "B2u (∥ b)", "relative_intensity": 3, "raman_active": false, "kinetic_energy": "O 90%", "motion": "stretches Ga–O"}, {"frequency_cm-1": 720, "symmetry": "B3u (∥ a)", "relative_intensity": 28, "raman_active": false, "kinetic_energy": "O 92%", "motion": "stretches Ga–O"}, {"frequency_cm-1": 736, "symmetry": "Ag", "relative_intensity": null, "raman_active": true, "kinetic_energy": "O 92%", "motion": "stretches Ga–O"}, {"frequency_cm-1": 740, "symmetry": "B1g", "relative_intensity": null, "raman_active": true, "kinetic_energy": "O 94%", "motion": "stretches Ga–O"}, {"frequency_cm-1": 807, "symmetry": "Ag", "relative_intensity": null, "raman_active": true, "kinetic_energy": "O 96%", "motion": "stretches Ga–O and Al–O"}, {"frequency_cm-1": 819, "symmetry": "B1g", "relative_intensity": null, "raman_active": true, "kinetic_energy": "O 95%", "motion": "stretches Ga–O and Al–O"}, {"frequency_cm-1": 863, "symmetry": "B2u (∥ b)", "relative_intensity": 14, "raman_active": false, "kinetic_energy": "O 93%", "motion": "stretches Ga–O"}, {"frequency_cm-1": 868, "symmetry": "B3u (∥ a)", "relative_intensity": 4, "raman_active": false, "kinetic_energy": "O 92%", "motion": "stretches Ga–O"}]}}, "structure": {"cell": {"a": 7.866, "b": 8.198, "c": 5.763}, "sites": [["Bi", "4g", 0.1695, 0.3347, 0], ["Ga", "4h", 0.1527, 0.6648, 0.5], ["Al", "4e", 0, 0, 0.2578], ["O", "2d", 0, 0.5, 0.5], ["O", "4g", 0.1407, 0.0715, 0], ["O", "4h", 0.1284, 0.0893, 0.5], ["O", "8i", 0.1294, 0.8001, 0.2438]], "relaxed_in": "r²SCAN", "starting_structure": "a calculated one from the Materials Project"}, "ground_state": {"method": "r²SCAN", "program": "dft", "energy_above_hull_meV_per_atom": 0, "magnetic_order": "none"}, "notes_on_the_results": {"notes": ["The second strongest line, at 489 cm⁻¹, is 81% as strong as the strongest, so a small error could make them change places. No line or strength counts as a value, since the structure is unstable.", "The Born charges, as means over directions and each element's atoms, are 3.96 for Bi, 3.03 for Ga, 3.02 for Al and −2.23 for O. A line's dipole needn't follow from the mean Born charges, since their principal values run from 3.22 to 5.21 for Bi and from −3.68 to −1.51 for O.", "An imaginary frequency means that in r²SCAN the crystal would distort along that vibration. Moving the atoms along the vibration at 38i cm⁻¹ would lower the space group to P2_12_12.", "The polar mode at 41 cm⁻¹ is so soft that a small error in the forces would move it far.", "The remaining notes are on the crystal's structure and ground state.", "Learned potentials relaxed some other structures of this formula and put them higher, and DFT didn't calculate them, so one may still be lower.", "Without spin–orbit coupling, a wide gap in r²SCAN of an oxide of Bi is typically within about 10% of the measured edge of absorption."]}, "run_times": {"this_property": ["r²SCAN DFPT Γ-point phonons, permittivity and Born charges with their ground state (30 atoms, 24 k-points, further k-points of its own for the field's response): 1.8 min on 16 vCPUs (Intel Xeon).", "r²SCAN DFPT Γ-point phonons with their ground state (30 atoms, 120 k-points): 3.4 min on 16 vCPUs (Intel Xeon).", "Together these used 84 vCPU-minutes."]}}